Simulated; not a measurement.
{"formula": "Ge2TeS", "space_group": "P2_1/m", "property": "surface energy and band edges", "of": {"face": "(1 0 -1)", "termination": "Te, with Ge at 0.51 Å beneath it as cut"}, "method": {"name": "r²SCAN on a slab, with HSE06 for the band edges that are marked so", "program": "dft", "known_error": "In our tests on ten faces, ionisation energies were on average 0.4 eV off in HSE06 and 0.8 in r²SCAN, and up to 1.1 and 1.7 too low (MgO), and seven faces' affinities 0.3 and 0.4 eV off on average, and up to 0.9 and 1.2; the surface energy is untested."}, "notes": ["The cut breaks 5.2 Ge–Te (2.98 Å) bonds per nm², besides 10.3 Ge–Te (3.40 Å) contacts, for the two new faces together.", "The slab is bare and stoichiometric. A learned potential (PET-OMat) chose its cut and starting positions, from which r²SCAN relaxed it, with its middle held. A reconstruction may have been missed.", "The values leave out spin–orbit coupling."], "caution": "The crystal's structure or ground state is in some doubt; see the notes after the results.", "structure": {"cell": {"a": 5.981, "b": 4.016, "c": 8.498, "beta": 98.33}, "sites": [["Ge", "2e", 0.226, 0.25, 0.4589], ["Ge", "2e", 0.2253, 0.25, 0.9159], ["Te", "2e", 0.7213, 0.25, 0.8564], ["S", "2e", 0.8316, 0.25, 0.3676]], "relaxed_in": "r²SCAN", "starting_structure": "a calculated one from the Alexandria database", "slab": {"atoms": 32, "thickness_A": 20.8, "surface_cell": {"a": 4.02, "b": 9.66, "gamma": 90.0}}}, "values": {"surface_energy_J_per_m2": 0.2, "ionisation_energy_eV": 4.59, "electron_affinity_eV": 4.0, "ionisation_energy_hse06_eV": 4.69, "electron_affinity_hse06_eV": 3.84, "gap_at_face_eV": 0.59, "tensile_surface_stress_averaged_over_directions_N_per_m": 0.3, "outer_atoms_move_out_from_slab_middle_A": {"Te": -0.06}}, "ground_state": {"method": "r²SCAN", "program": "dft", "energy_above_hull_meV_per_atom": 106, "magnetic_order": "none"}, "notes_on_the_results": {"notes": ["Another cut of this face gives 0.17 J/m², as the mean of its two sides.", "The remaining notes are on the crystal's structure and ground state.", "Without spin–orbit coupling, a narrow gap in r²SCAN of a compound of Sb, Te, Hg or Tl can be too wide as well as too narrow."]}, "run_times": {"this_property": ["The learned potential PET-OMat, first guess at the structure, which DFT may not use (8 atoms): 10 s on 4 vCPUs (AMD EPYC).", "The learned potential PET-OMat, screening and relaxations of candidate slabs, 4 runs (at most 128 atoms): from 35 s (1 face) to 2.2 min (14 faces) on 16 vCPUs, summing to 4.9 min.", "r²SCAN relaxation in a fixed cell, 9 runs (cell with vacuum): from 19 s (16 atoms, 24 k-points, 6 steps) to 89 s (48 atoms, 8 k-points, 11 steps) on 16 vCPUs (AMD EPYC), summing to 5.7 min.", "r²SCAN single point, 10 runs (cell with vacuum): from 12 s (24 atoms, 21 k-points) to 33 s (48 atoms, 15 k-points) on 16 vCPUs (AMD EPYC), summing to 3.3 min.", "r²SCAN single point, 7 runs: from 8 s (8 atoms, 140 k-points) to 27 s (24 atoms, 8 k-points, cell with vacuum) on 4 vCPUs (AMD EPYC), summing to 2.0 min.", "r²SCAN single point with band energies, 4 runs (cell with vacuum): from 33 s (32 atoms, 21 k-points, bands at 21 k-points) to 65 s (48 atoms, 15 k-points, bands at 22 k-points) on 16 vCPUs (AMD EPYC), summing to 3.0 min.", "r²SCAN single point with band energies, 2 runs (8 atoms, bands at 1 k-point): 7 s (80 k-points) and 8 s (105 k-points) on 4 vCPUs (AMD EPYC).", "HSE06 single point with band energies (8 atoms, 80 k-points, bands at 10 k-points): 34 s on 16 vCPUs (Intel Xeon).", "HSE06 single point, 3 runs (cell with vacuum): from 24 s (16 atoms, 12 k-points) to 61 s (24 atoms, 8 k-points) on 16 vCPUs (AMD EPYC), summing to 2.4 min.", "Together these used 5.5 vCPU-hours.", "These runs were for 5 cuts of its faces together."]}}